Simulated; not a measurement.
{"material": "amorphous AlDyO₃ on GaN", "family": "amorphous insulators on GaN and silicon carbide", "design": {"channel": "GaN", "host": "Al", "guest": "Dy", "share": 0.5, "nitrogen": 0}, "what": "one periodic stack of amorphous AlDyO₃ and GaN(0001), with two interfaces", "formula": "Al23Dy23Ga120H18N120O78", "method": "Quenched from the melt with the learned potential PET-MAD, and partly relaxed in r²SCAN (our DFT code) with the channel's inner planes held. The barriers use this stack's line-up, HSE06 edges for the channel, and dielectric-dependent PBE0 edges for the vibrating glass. The channel is two mirrored halves, whose backs are capped with hydrogen and face each other across a gap.", "check_against_measurements": {"summary": "Barriers for holes were compared with 18 photoemission values from three groups, mostly of simple oxides on GaN. A change of insulator within one group's values was 0.63 eV off, against 1.03 eV for predicting no change, but among the metal oxides alone it was hardly better than predicting no change. Barriers for electrons failed the same check (1.6 eV off, no better than no change), and oxynitrides, the interface's own dipole and the other properties are unchecked.", "properties": {"barrier for holes": {"bar": "missed, with an error in a change of 0.63 eV, where 0.5 was allowed and predicting no change gives 1.03", "least_change_taken_as_resolved": "0.65 eV"}}, "failed": {"barrier for electrons": "an error in a change of 1.63 eV, against a bar of 0.50 and 1.60 for predicting no change"}}, "known_limit": "Against 12 measured cases on GaN and SiC, ten of this method's conduction edges were within about 0.8 eV, as often high as low. MgO's was about 3 eV too low, and that of an oxide of Al and Ti 1.5 eV too high. So a change in the barrier for electrons between insulators was no better than predicting none. Where our DFT code holds a lanthanide's 4f shell in the core, it uses pslibrary's PAW files with an added f projector. That projector was set by agreement with VASP, so a repeat in VASP isn't wholly independent.", "caveats": ["The learned potential treated Dy as Y. DFT has Dy with its 4f shell in the core, so the edges leave out any 4f levels.", "By our own rule, a cell is partly crystallised if its cations' strongest Bragg peak is over half a perfect crystal's. Glassy ones have 0.15 to 0.4 of it, and some lie between.", "The hybrid's gaps of these glasses can miss those of real films by about 2 eV either way. Silica's is 9.9 eV against a measured 8.9 (Afanas'ev and Stesmans, 2000), and MgO's barriers on GaN are 2.3 eV for holes and 0.1 for electrons, against a measured 1.2 and 2.8 (Supardan and colleagues, 2019)."], "against_photoemission": "This very pair wasn't compared. In the check's Al₂O₃ on GaN, the insulator's conduction edge over the channel's valence edge is 0.13 eV above the median of 3 series of measurements (whose values span 0.8 eV), and the barrier for holes is within 0.1 eV of the median of 2 series of measurements (whose values span 0.8 eV). In the check's Al₀.₆₄Ti₀.₃₆O₁.₆₈ on GaN, the insulator's conduction edge over the channel's valence edge is 1.55 eV above one group's measured value, and the barrier for holes is 0.66 eV above one group's measured value. This design may miss by another amount.", "quench_ps": 13.8, "partly_crystallised": false, "strongest_bragg_peak_of_the_cations": 0.188, "barriers_ev": {"electrons": 1.275, "holes": 1.875}, "r2scan_gap_at_one_k_point_ev": 2.309, "largest_force_left_ev_angstrom": 0.087, "structure_from_learned_potential": {"lattice_angstrom": [[9.567, 5.524, 0.0], [-9.567, 5.524, 0.0], [0.0, 0.0, 46.86]], "sites_fractional": [["Ga", 0.0017, 0.5, 0.5994], ["Ga", 0.1681, 0.8359, 0.5966], ["Ga", 0.002, 0.0021, 0.5973], ["Ga", 0.171, 0.3331, 0.5985], ["Ga", 0.3309, 0.6625, 0.6019], ["Ga", 0.3325, 0.1651, 0.598], ["Ga", 0.5011, 0.4996, 0.5982], ["Ga", 0.6698, 0.8369, 0.601], ["Ga", 0.4965, 0.9969, 0.5986], ["Ga", 0.6599, 0.3263, 0.599], ["Ga", 0.8385, 0.6697, 0.5982], ["Ga", 0.8361, 0.1723, 0.5976], ["N", 0.168, 0.6663, 0.5857], ["N", 0.3338, 0.0013, 0.5841], ["N", 0.1688, 0.1677, 0.584], ["N", 0.3364, 0.5027, 0.5852], ["N", 0.499, 0.8295, 0.5868], ["N", 0.4988, 0.3324, 0.5846], ["N", 0.6693, 0.6691, 0.5865], ["N", 0.8325, 0.0013, 0.5853], ["N", 0.6642, 0.1631, 0.5846], ["N", 0.8312, 0.4957, 0.5862], ["N", 0.0003, 0.8349, 0.5836], ["N", 0.0068, 0.3384, 0.5848], ["Ga", 0.1673, 0.666, 0.5438], ["Ga", 0.3337, 0.0006, 0.5428], ["Ga", 0.1671, 0.1671, 0.5429], ["Ga", 0.3338, 0.501, 0.5437], ["Ga", 0.4997, 0.8322, 0.5444], ["Ga", 0.4999, 0.3331, 0.5432], ["Ga", 0.667, 0.6675, 0.544], ["Ga", 0.8327, 0.9996, 0.5436], ["Ga", 0.6662, 0.1661, 0.5433], ["Ga", 0.833, 0.499, 0.5439], ["Ga", 0.0, 0.8337, 0.5426], ["Ga", 0.0014, 0.3344, 0.5433], ["N", 0.0, 0.5, 0.5297], ["N", 0.1667, 0.8333, 0.5297], ["N", 0.0, 0.0, 0.5297], ["N", 0.1667, 0.3333, 0.5297], ["N", 0.3333, 0.6667, 0.5297], ["N", 0.3333, 0.1667, 0.5297], ["N", 0.5, 0.5, 0.5297], ["N", 0.6667, 0.8333, 0.5297], ["N", 0.5, 0.0, 0.5297], ["N", 0.6667, 0.3333, 0.5297], ["N", 0.8333, 0.6667, 0.5297], ["N", 0.8333, 0.1667, 0.5297], ["Ga", 0.0, 0.5, 0.4879], ["Ga", 0.1667, 0.8333, 0.4879], ["Ga", 0.0, 0.0, 0.4879], ["Ga", 0.1667, 0.3333, 0.4879], ["Ga", 0.3333, 0.6667, 0.4879], ["Ga", 0.3333, 0.1667, 0.4879], ["Ga", 0.5, 0.5, 0.4879], ["Ga", 0.6667, 0.8333, 0.4879], ["Ga", 0.5, 0.0, 0.4879], ["Ga", 0.6667, 0.3333, 0.4879], ["Ga", 0.8333, 0.6667, 0.4879], ["Ga", 0.8333, 0.1667, 0.4879], ["N", 0.1667, 0.6667, 0.4742], ["N", 0.3333, 1.0, 0.4742], ["N", 0.1667, 0.1667, 0.4742], ["N", 0.3333, 0.5, 0.4742], ["N", 0.5, 0.8333, 0.4742], ["N", 0.5, 0.3333, 0.4742], ["N", 0.6667, 0.6667, 0.4742], ["N", 0.8333, 1.0, 0.4742], ["N", 0.6667, 0.1667, 0.4742], ["N", 0.8333, 0.5, 0.4742], ["N", 0.0, 0.8333, 0.4742], ["N", 1.0, 0.3333, 0.4742], ["Ga", 0.1667, 0.6667, 0.4325], ["Ga", 0.3333, 1.0, 0.4325], ["Ga", 0.1667, 0.1667, 0.4325], ["Ga", 0.3333, 0.5, 0.4325], ["Ga", 0.5, 0.8333, 0.4325], ["Ga", 0.5, 0.3333, 0.4325], ["Ga", 0.6667, 0.6667, 0.4325], ["Ga", 0.8333, 1.0, 0.4325], ["Ga", 0.6667, 0.1667, 0.4325], ["Ga", 0.8333, 0.5, 0.4325], ["Ga", 0.0, 0.8333, 0.4325], ["Ga", 1.0, 0.3333, 0.4325], ["N", 0.0, 0.5, 0.4188], ["N", 0.1667, 0.8333, 0.4188], ["N", 0.0, 0.0, 0.4188], ["N", 0.1667, 0.3333, 0.4188], ["N", 0.3333, 0.6667, 0.4188], ["N", 0.3333, 0.1667, 0.4188], ["N", 0.5, 0.5, 0.4188], ["N", 0.6667, 0.8333, 0.4188], ["N", 0.5, 0.0, 0.4188], ["N", 0.6667, 0.3333, 0.4188], ["N", 0.8333, 0.6667, 0.4188], ["N", 0.8333, 0.1667, 0.4188], ["Ga", 0.0, 0.5, 0.3771], ["Ga", 0.1667, 0.8333, 0.3771], ["Ga", 0.0, 0.0, 0.3771], ["Ga", 0.1667, 0.3333, 0.3771], ["Ga", 0.3333, 0.6667, 0.3771], ["Ga", 0.3333, 0.1667, 0.3771], ["Ga", 0.5, 0.5, 0.3771], ["Ga", 0.6667, 0.8333, 0.3771], ["Ga", 0.5, 0.0, 0.3771], ["Ga", 0.6667, 0.3333, 0.3771], ["Ga", 0.8333, 0.6667, 0.3771], ["Ga", 0.8333, 0.1667, 0.3771], ["N", 0.1667, 0.6667, 0.3634], ["N", 0.3333, 1.0, 0.3634], ["N", 0.1667, 0.1667, 0.3634], ["N", 0.3333, 0.5, 0.3634], ["N", 0.5, 0.8333, 0.3634], ["N", 0.5, 0.3333, 0.3634], ["N", 0.6667, 0.6667, 0.3634], ["N", 0.8333, 1.0, 0.3634], ["N", 0.6667, 0.1667, 0.3634], ["N", 0.8333, 0.5, 0.3634], ["N", 0.0, 0.8333, 0.3634], ["N", 1.0, 0.3333, 0.3634], ["H", 0.3333, 1.0, 0.3416], ["H", 0.1667, 0.1667, 0.3416], ["H", 0.3333, 0.5, 0.3416], ["H", 0.5, 0.8333, 0.3416], ["H", 0.6667, 0.6667, 0.3416], ["H", 0.6667, 0.1667, 0.3416], ["H", 0.8333, 0.5, 0.3416], ["H", 0.0, 0.8333, 0.3416], ["H", 1.0, 0.3333, 0.3416], ["Ga", 0.0024, 0.5019, 0.9975], ["Ga", 0.1694, 0.836, 0.9997], ["Ga", 0.0002, 0.0005, 0.0024], ["Ga", 0.1665, 0.3301, 0.9971], ["Ga", 0.3308, 0.6678, 0.998], ["Ga", 0.3389, 0.167, 0.0027], ["Ga", 0.505, 0.5068, 0.0042], ["Ga", 0.671, 0.8399, 0.9985], ["Ga", 0.5036, 0.0, 0.9996], ["Ga", 0.6689, 0.3382, 0.9967], ["Ga", 0.8414, 0.676, 0.9982], ["Ga", 0.8327, 0.1714, 0.0036], ["N", 0.1662, 0.6676, 0.0131], ["N", 0.3363, 0.999, 0.0141], ["N", 0.1689, 0.1686, 0.0135], ["N", 0.3294, 0.4994, 0.0127], ["N", 0.5011, 0.8312, 0.013], ["N", 0.5063, 0.3375, 0.0149], ["N", 0.6746, 0.676, 0.0134], ["N", 0.8338, 0.0025, 0.0149], ["N", 0.6651, 0.1724, 0.0139], ["N", 0.8354, 0.5039, 0.0116], ["N", 0.0037, 0.8363, 0.0146], ["N", 0.0068, 0.3381, 0.013], ["Ga", 0.1665, 0.6665, 0.0546], ["Ga", 0.3335, 0.999, 0.0555], ["Ga", 0.1669, 0.1678, 0.0554], ["Ga", 0.3314, 0.4999, 0.0548], ["Ga", 0.5002, 0.8326, 0.0547], ["Ga", 0.5022, 0.3337, 0.0559], ["Ga", 0.6694, 0.6695, 0.0552], ["Ga", 0.8326, 0.9994, 0.056], ["Ga", 0.6653, 0.1678, 0.0553], ["Ga", 0.8334, 0.5002, 0.054], ["Ga", 0.0004, 0.8329, 0.0556], ["Ga", 0.0023, 0.3353, 0.055], ["N", 0.0, 0.5, 0.0691], ["N", 0.1667, 0.8333, 0.0691], ["N", 0.0, 0.0, 0.0691], ["N", 0.1667, 0.3333, 0.0691], ["N", 0.3333, 0.6667, 0.0691], ["N", 0.3333, 0.1667, 0.0691], ["N", 0.5, 0.5, 0.0691], ["N", 0.6667, 0.8333, 0.0691], ["N", 0.5, 0.0, 0.0691], ["N", 0.6667, 0.3333, 0.0691], ["N", 0.8333, 0.6667, 0.0691], ["N", 0.8333, 0.1667, 0.0691], ["Ga", 0.0, 0.5, 0.1108], ["Ga", 0.1667, 0.8333, 0.1108], ["Ga", 0.0, 0.0, 0.1108], ["Ga", 0.1667, 0.3333, 0.1108], ["Ga", 0.3333, 0.6667, 0.1108], ["Ga", 0.3333, 0.1667, 0.1108], ["Ga", 0.5, 0.5, 0.1108], ["Ga", 0.6667, 0.8333, 0.1108], ["Ga", 0.5, 0.0, 0.1108], ["Ga", 0.6667, 0.3333, 0.1108], ["Ga", 0.8333, 0.6667, 0.1108], ["Ga", 0.8333, 0.1667, 0.1108], ["N", 0.1667, 0.6667, 0.1245], ["N", 0.3333, 1.0, 0.1245], ["N", 0.1667, 0.1667, 0.1245], ["N", 0.3333, 0.5, 0.1245], ["N", 0.5, 0.8333, 0.1245], ["N", 0.5, 0.3333, 0.1245], ["N", 0.6667, 0.6667, 0.1245], ["N", 0.8333, 1.0, 0.1245], ["N", 0.6667, 0.1667, 0.1245], ["N", 0.8333, 0.5, 0.1245], ["N", 0.0, 0.8333, 0.1245], ["N", 1.0, 0.3333, 0.1245], ["Ga", 0.1667, 0.6667, 0.1663], ["Ga", 0.3333, 1.0, 0.1663], ["Ga", 0.1667, 0.1667, 0.1663], ["Ga", 0.3333, 0.5, 0.1663], ["Ga", 0.5, 0.8333, 0.1663], ["Ga", 0.5, 0.3333, 0.1663], ["Ga", 0.6667, 0.6667, 0.1663], ["Ga", 0.8333, 1.0, 0.1663], ["Ga", 0.6667, 0.1667, 0.1663], ["Ga", 0.8333, 0.5, 0.1663], ["Ga", 0.0, 0.8333, 0.1663], ["Ga", 1.0, 0.3333, 0.1663], ["N", 0.0, 0.5, 0.1799], ["N", 0.1667, 0.8333, 0.1799], ["N", 0.0, 0.0, 0.1799], ["N", 0.1667, 0.3333, 0.1799], ["N", 0.3333, 0.6667, 0.1799], ["N", 0.3333, 0.1667, 0.1799], ["N", 0.5, 0.5, 0.1799], ["N", 0.6667, 0.8333, 0.1799], ["N", 0.5, 0.0, 0.1799], ["N", 0.6667, 0.3333, 0.1799], ["N", 0.8333, 0.6667, 0.1799], ["N", 0.8333, 0.1667, 0.1799], ["Ga", 0.0, 0.5, 0.2217], ["Ga", 0.1667, 0.8333, 0.2217], ["Ga", 0.0, 0.0, 0.2217], ["Ga", 0.1667, 0.3333, 0.2217], ["Ga", 0.3333, 0.6667, 0.2217], ["Ga", 0.3333, 0.1667, 0.2217], ["Ga", 0.5, 0.5, 0.2217], ["Ga", 0.6667, 0.8333, 0.2217], ["Ga", 0.5, 0.0, 0.2217], ["Ga", 0.6667, 0.3333, 0.2217], ["Ga", 0.8333, 0.6667, 0.2217], ["Ga", 0.8333, 0.1667, 0.2217], ["N", 0.1667, 0.6667, 0.2354], ["N", 0.3333, 1.0, 0.2354], ["N", 0.1667, 0.1667, 0.2354], ["N", 0.3333, 0.5, 0.2354], ["N", 0.5, 0.8333, 0.2354], ["N", 0.5, 0.3333, 0.2354], ["N", 0.6667, 0.6667, 0.2354], ["N", 0.8333, 1.0, 0.2354], ["N", 0.6667, 0.1667, 0.2354], ["N", 0.8333, 0.5, 0.2354], ["N", 0.0, 0.8333, 0.2354], ["N", 1.0, 0.3333, 0.2354], ["H", 0.3333, 1.0, 0.2571], ["H", 0.1667, 0.1667, 0.2571], ["H", 0.3333, 0.5, 0.2571], ["H", 0.5, 0.8333, 0.2571], ["H", 0.6667, 0.6667, 0.2571], ["H", 0.6667, 0.1667, 0.2571], ["H", 0.8333, 0.5, 0.2571], ["H", 0.0, 0.8333, 0.2571], ["H", 1.0, 0.3333, 0.2571], ["Dy", 0.6733, 0.6328, 0.6645], ["O", 0.5491, 0.6907, 0.693], ["O", 0.2033, 0.3194, 0.8918], ["O", 0.002, 0.248, 0.6866], ["Dy", 0.4812, 0.8204, 0.6658], ["O", 0.9169, 0.792, 0.7381], ["O", 0.283, 0.132, 0.7779], ["O", 0.1945, 0.3084, 0.955], ["O", 0.9346, 0.1399, 0.9195], ["O", 0.5369, 0.1243, 0.8293], ["Dy", 0.6751, 0.5446, 0.9351], ["Al", 0.0134, 0.6804, 0.6512], ["O", 0.2211, 0.7749, 0.8668], ["O", 0.3199, 0.6789, 0.9587], ["Dy", 0.8589, 0.3091, 0.9296], ["O", 0.0332, 0.7847, 0.9113], ["Al", 0.1612, 0.551, 0.747], ["O", 0.0141, 0.0208, 0.636], ["Al", 0.353, 0.3292, 0.6519], ["O", 0.1392, 0.0537, 0.9207], ["O", 0.4626, 0.981, 0.6375], ["O", 0.7697, 0.2998, 0.7854], ["O", 0.5091, 0.9947, 0.961], ["Al", 0.022, 0.9621, 0.7256], ["O", 0.7567, 0.5133, 0.6849], ["Al", 0.8498, 0.0307, 0.9498], ["O", 0.4425, 0.1499, 0.6903], ["O", 0.2808, 0.6031, 0.8354], ["O", 0.5471, 0.3589, 0.8013], ["O", 0.0022, 0.4922, 0.9582], ["Al", 0.3817, 0.3149, 0.7866], ["O", 0.1228, 0.6844, 0.7393], ["Al", 0.9156, 0.815, 0.8394], ["O", 0.0696, 0.7457, 0.6862], ["Dy", 0.5401, 0.3209, 0.8507], ["Dy", 0.8977, 0.5916, 0.72], ["O", 0.1934, 0.9769, 0.718], ["O", 0.4097, 0.406, 0.7541], ["O", 0.5382, 0.818, 0.81], ["Al", 0.6553, 0.3558, 0.7729], ["O", 0.8618, 0.6792, 0.6376], ["O", 0.5034, 0.4791, 0.638], ["O", 0.2415, 0.5302, 0.7162], ["Al", 0.025, 0.8716, 0.9432], ["O", 0.946, 0.6661, 0.8425], ["O", 0.2106, 0.3416, 0.637], ["Dy", 0.5413, 0.0349, 0.8736], ["O", 0.0091, 0.2561, 0.8225], ["O", 0.9114, 0.8756, 0.8052], ["O", 0.9703, 0.9664, 0.6906], ["Al", 0.5173, 0.1344, 0.6578], ["O", 0.2716, 0.2989, 0.8145], ["Al", 0.6271, 0.6298, 0.876], ["O", 0.3673, 0.1925, 0.9641], ["O", 0.6336, 0.7758, 0.7595], ["Dy", 0.0591, 0.1095, 0.7937], ["O", 0.8551, 0.7043, 0.9585], ["Dy", 0.1981, 0.3791, 0.8461], ["Dy", 0.346, 0.2181, 0.7246], ["Al", 0.2058, 0.818, 0.7131], ["O", 0.6668, 0.1683, 0.9074], ["O", 0.9565, 0.496, 0.8981], ["O", 0.0487, 0.098, 0.7484], ["O", 0.5044, 0.5013, 0.9654], ["Dy", 0.1305, 0.6617, 0.9293], ["O", 0.7241, 0.5478, 0.8847], ["Al", 0.3425, 0.7102, 0.8043], ["O", 0.0048, 0.5201, 0.6407], ["O", 0.3776, 0.8635, 0.7034], ["O", 0.5315, 0.2194, 0.7503], ["O", 0.631, 0.2879, 0.638], ["Al", 0.9573, 0.2997, 0.7175], ["O", 0.7901, 0.1765, 0.731], ["Al", 0.3691, 0.3421, 0.952], ["Dy", 0.4137, 0.0437, 0.7909], ["Dy", 0.2107, 0.9627, 0.8893], ["O", 0.5041, 0.8104, 0.8685], ["O", 0.5682, 0.6519, 0.9092], ["O", 0.1492, 0.8328, 0.6354], ["Dy", 0.4907, 0.8122, 0.9333], ["O", 0.676, 0.3468, 0.9555], ["O", 0.9563, 0.4431, 0.7021], ["Al", 0.633, 0.9144, 0.7778], ["O", 0.6892, 0.8744, 0.958], ["Al", 0.3234, 0.6951, 0.8688], ["O", 0.383, 0.9172, 0.9098], ["O", 0.7541, 0.5213, 0.7583], ["Al", 0.6363, 0.8587, 0.843], ["O", 0.6548, 0.1098, 0.6776], ["O", 0.1484, 0.8368, 0.9609], ["O", 0.3224, 0.336, 0.6882], ["Al", 0.1149, 0.1999, 0.9208], ["O", 0.7993, 0.0681, 0.7854], ["Dy", 0.8154, 0.3425, 0.6645], ["O", 0.3211, 0.6482, 0.642], ["O", 0.7623, 0.3737, 0.8513], ["Al", 0.8656, 0.5277, 0.8712], ["Al", 0.3787, 0.4775, 0.8989], ["O", 0.8365, 0.1674, 0.9652], ["O", 0.299, 0.5923, 0.8988], ["Al", 0.8491, 0.2247, 0.7659], ["Dy", 0.4492, 0.6043, 0.7341], ["O", 0.7258, 0.0333, 0.8505], ["Dy", 0.1509, 0.99, 0.6646], ["O", 0.6778, 0.8433, 0.6416], ["O", 0.3355, 0.1686, 0.6386], ["O", 0.4403, 0.3769, 0.918], ["Dy", 0.1772, 0.4559, 0.6718], ["O", 0.1012, 0.9252, 0.8459], ["O", 0.8613, 0.2089, 0.6355], ["O", 0.4226, 0.1508, 0.8802], ["O", 0.0202, 0.368, 0.7535], ["O", 0.2587, 0.8174, 0.8083], ["Dy", 0.7856, 0.7219, 0.7727], ["Dy", 0.5577, 0.074, 0.7203], ["Dy", 0.8696, 0.0508, 0.6623], ["O", 0.9727, 0.9837, 0.9629], ["O", 0.518, 0.9636, 0.7638], ["O", 0.7362, 0.7698, 0.8515], ["Dy", 0.7969, 0.2219, 0.8277], ["Al", 0.1368, 0.7851, 0.8367], ["O", 0.3023, 0.6189, 0.7719], ["Dy", 0.489, 0.1389, 0.9341], ["O", 0.4628, 0.4915, 0.8632]]}, "structure_after_r2scan": {"lattice_angstrom": [[9.567, 5.524, 0.0], [-9.567, 5.524, 0.0], [0.0, 0.0, 46.86]], "sites_fractional": [["Ga", 0.0005, 0.4988, 0.5995], ["Ga", 0.1671, 0.8339, 0.5972], ["Ga", 0.004, 0.0006, 0.5976], ["Ga", 0.1695, 0.3317, 0.5986], ["Ga", 0.3292, 0.6608, 0.6018], ["Ga", 0.332, 0.165, 0.5976], ["Ga", 0.4991, 0.4977, 0.5981], ["Ga", 0.6691, 0.8358, 0.6013], ["Ga", 0.4957, 0.9965, 0.599], ["Ga", 0.658, 0.3258, 0.5984], ["Ga", 0.8371, 0.6678, 0.5984], ["Ga", 0.8341, 0.1699, 0.5982], ["N", 0.1669, 0.6648, 0.5857], ["N", 0.3323, 1.0, 0.5843], ["N", 0.1685, 0.1674, 0.5839], ["N", 0.3347, 0.5012, 0.5852], ["N", 0.4984, 0.8289, 0.5871], ["N", 0.4974, 0.332, 0.5841], ["N", 0.6679, 0.6677, 0.5867], ["N", 0.8337, 0.0002, 0.5858], ["N", 0.6635, 0.1623, 0.5847], ["N", 0.8304, 0.4948, 0.5861], ["N", 0.9999, 0.8327, 0.5838], ["N", 0.0046, 0.3364, 0.5853], ["Ga", 0.1672, 0.666, 0.5438], ["Ga", 0.3334, 0.0003, 0.543], ["Ga", 0.1671, 0.1671, 0.5429], ["Ga", 0.3334, 0.5007, 0.5437], ["Ga", 0.4996, 0.8322, 0.5445], ["Ga", 0.4997, 0.3332, 0.5429], ["Ga", 0.667, 0.6674, 0.5441], ["Ga", 0.8329, 0.9997, 0.5439], ["Ga", 0.666, 0.1658, 0.5434], ["Ga", 0.8331, 0.4991, 0.5439], ["Ga", 1.0, 0.8335, 0.5428], ["Ga", 0.0011, 0.3342, 0.5435], ["N", 0.0, 0.5, 0.5297], ["N", 0.1667, 0.8333, 0.5297], ["N", 0.0, 0.0, 0.5297], ["N", 0.1667, 0.3333, 0.5297], ["N", 0.3333, 0.6667, 0.5297], ["N", 0.3333, 0.1667, 0.5297], ["N", 0.5, 0.5, 0.5297], ["N", 0.6667, 0.8333, 0.5297], ["N", 0.5, 0.0, 0.5297], ["N", 0.6667, 0.3333, 0.5297], ["N", 0.8333, 0.6667, 0.5297], ["N", 0.8333, 0.1667, 0.5297], ["Ga", 0.0, 0.5, 0.4879], ["Ga", 0.1667, 0.8333, 0.4879], ["Ga", 0.0, 0.0, 0.4879], ["Ga", 0.1667, 0.3333, 0.4879], ["Ga", 0.3333, 0.6667, 0.4879], ["Ga", 0.3333, 0.1667, 0.4879], ["Ga", 0.5, 0.5, 0.4879], ["Ga", 0.6667, 0.8333, 0.4879], ["Ga", 0.5, 0.0, 0.4879], ["Ga", 0.6667, 0.3333, 0.4879], ["Ga", 0.8333, 0.6667, 0.4879], ["Ga", 0.8333, 0.1667, 0.4879], ["N", 0.1667, 0.6667, 0.4742], ["N", 0.3333, 1.0, 0.4742], ["N", 0.1667, 0.1667, 0.4742], ["N", 0.3333, 0.5, 0.4742], ["N", 0.5, 0.8333, 0.4742], ["N", 0.5, 0.3333, 0.4742], ["N", 0.6667, 0.6667, 0.4742], ["N", 0.8333, 1.0, 0.4742], ["N", 0.6667, 0.1667, 0.4742], ["N", 0.8333, 0.5, 0.4742], ["N", 0.0, 0.8333, 0.4742], ["N", 1.0, 0.3333, 0.4742], ["Ga", 0.1667, 0.6667, 0.4325], ["Ga", 0.3333, 1.0, 0.4325], ["Ga", 0.1667, 0.1667, 0.4325], ["Ga", 0.3333, 0.5, 0.4325], ["Ga", 0.5, 0.8333, 0.4325], ["Ga", 0.5, 0.3333, 0.4325], ["Ga", 0.6667, 0.6667, 0.4325], ["Ga", 0.8333, 1.0, 0.4325], ["Ga", 0.6667, 0.1667, 0.4325], ["Ga", 0.8333, 0.5, 0.4325], ["Ga", 0.0, 0.8333, 0.4325], ["Ga", 1.0, 0.3333, 0.4325], ["N", 0.0, 0.5, 0.4188], ["N", 0.1667, 0.8333, 0.4188], ["N", 0.0, 0.0, 0.4188], ["N", 0.1667, 0.3333, 0.4188], ["N", 0.3333, 0.6667, 0.4188], ["N", 0.3333, 0.1667, 0.4188], ["N", 0.5, 0.5, 0.4188], ["N", 0.6667, 0.8333, 0.4188], ["N", 0.5, 0.0, 0.4188], ["N", 0.6667, 0.3333, 0.4188], ["N", 0.8333, 0.6667, 0.4188], ["N", 0.8333, 0.1667, 0.4188], ["Ga", 0.0, 0.5, 0.3771], ["Ga", 0.1667, 0.8333, 0.3771], ["Ga", 0.0, 0.0, 0.3771], ["Ga", 0.1667, 0.3333, 0.3771], ["Ga", 0.3333, 0.6667, 0.3771], ["Ga", 0.3333, 0.1667, 0.3771], ["Ga", 0.5, 0.5, 0.3771], ["Ga", 0.6667, 0.8333, 0.3771], ["Ga", 0.5, 0.0, 0.3771], ["Ga", 0.6667, 0.3333, 0.3771], ["Ga", 0.8333, 0.6667, 0.3771], ["Ga", 0.8333, 0.1667, 0.3771], ["N", 0.1667, 0.6667, 0.3634], ["N", 0.3333, 1.0, 0.3634], ["N", 0.1667, 0.1667, 0.3634], ["N", 0.3333, 0.5, 0.3634], ["N", 0.5, 0.8333, 0.3634], ["N", 0.5, 0.3333, 0.3634], ["N", 0.6667, 0.6667, 0.3634], ["N", 0.8333, 1.0, 0.3634], ["N", 0.6667, 0.1667, 0.3634], ["N", 0.8333, 0.5, 0.3634], ["N", 0.0, 0.8333, 0.3634], ["N", 1.0, 0.3333, 0.3634], ["H", 0.3333, 1.0, 0.3416], ["H", 0.1667, 0.1667, 0.3416], ["H", 0.3333, 0.5, 0.3416], ["H", 0.5, 0.8333, 0.3416], ["H", 0.6667, 0.6667, 0.3416], ["H", 0.6667, 0.1667, 0.3416], ["H", 0.8333, 0.5, 0.3416], ["H", 0.0, 0.8333, 0.3416], ["H", 1.0, 0.3333, 0.3416], ["Ga", 0.0001, 0.5001, 0.9976], ["Ga", 0.1672, 0.834, 0.9996], ["Ga", 0.9983, 0.9985, 0.0024], ["Ga", 0.165, 0.3287, 0.9972], ["Ga", 0.3285, 0.6659, 0.9981], ["Ga", 0.337, 0.1651, 0.0029], ["Ga", 0.5035, 0.5049, 0.0039], ["Ga", 0.6687, 0.8379, 0.9986], ["Ga", 0.5015, 0.998, 0.9995], ["Ga", 0.6668, 0.3358, 0.9966], ["Ga", 0.8387, 0.6735, 0.9983], ["Ga", 0.8315, 0.1699, 0.0037], ["N", 0.1642, 0.6659, 0.0131], ["N", 0.3345, 0.9972, 0.0141], ["N", 0.1672, 0.1669, 0.0135], ["N", 0.3284, 0.498, 0.0126], ["N", 0.4994, 0.8296, 0.013], ["N", 0.5049, 0.336, 0.0148], ["N", 0.6724, 0.6742, 0.0133], ["N", 0.8322, 0.0008, 0.0149], ["N", 0.6634, 0.1706, 0.0137], ["N", 0.8332, 0.5018, 0.0116], ["N", 0.0017, 0.8345, 0.0145], ["N", 0.0054, 0.3367, 0.013], ["Ga", 0.1661, 0.6664, 0.0547], ["Ga", 0.3333, 0.9986, 0.0555], ["Ga", 0.1666, 0.1675, 0.0554], ["Ga", 0.3312, 0.4997, 0.0548], ["Ga", 0.4999, 0.8325, 0.0547], ["Ga", 0.5021, 0.3336, 0.0558], ["Ga", 0.669, 0.6692, 0.0552], ["Ga", 0.8324, 0.9991, 0.056], ["Ga", 0.6649, 0.1677, 0.0552], ["Ga", 0.833, 0.4999, 0.054], ["Ga", 0.0002, 0.8327, 0.0556], ["Ga", 0.0023, 0.3352, 0.055], ["N", 0.0, 0.5, 0.0691], ["N", 0.1667, 0.8333, 0.0691], ["N", 0.0, 0.0, 0.0691], ["N", 0.1667, 0.3333, 0.0691], ["N", 0.3333, 0.6667, 0.0691], ["N", 0.3333, 0.1667, 0.0691], ["N", 0.5, 0.5, 0.0691], ["N", 0.6667, 0.8333, 0.0691], ["N", 0.5, 0.0, 0.0691], ["N", 0.6667, 0.3333, 0.0691], ["N", 0.8333, 0.6667, 0.0691], ["N", 0.8333, 0.1667, 0.0691], ["Ga", 0.0, 0.5, 0.1108], ["Ga", 0.1667, 0.8333, 0.1108], ["Ga", 0.0, 0.0, 0.1108], ["Ga", 0.1667, 0.3333, 0.1108], ["Ga", 0.3333, 0.6667, 0.1108], ["Ga", 0.3333, 0.1667, 0.1108], ["Ga", 0.5, 0.5, 0.1108], ["Ga", 0.6667, 0.8333, 0.1108], ["Ga", 0.5, 0.0, 0.1108], ["Ga", 0.6667, 0.3333, 0.1108], ["Ga", 0.8333, 0.6667, 0.1108], ["Ga", 0.8333, 0.1667, 0.1108], ["N", 0.1667, 0.6667, 0.1245], ["N", 0.3333, 1.0, 0.1245], ["N", 0.1667, 0.1667, 0.1245], ["N", 0.3333, 0.5, 0.1245], ["N", 0.5, 0.8333, 0.1245], ["N", 0.5, 0.3333, 0.1245], ["N", 0.6667, 0.6667, 0.1245], ["N", 0.8333, 1.0, 0.1245], ["N", 0.6667, 0.1667, 0.1245], ["N", 0.8333, 0.5, 0.1245], ["N", 0.0, 0.8333, 0.1245], ["N", 1.0, 0.3333, 0.1245], ["Ga", 0.1667, 0.6667, 0.1663], ["Ga", 0.3333, 1.0, 0.1663], ["Ga", 0.1667, 0.1667, 0.1663], ["Ga", 0.3333, 0.5, 0.1663], ["Ga", 0.5, 0.8333, 0.1663], ["Ga", 0.5, 0.3333, 0.1663], ["Ga", 0.6667, 0.6667, 0.1663], ["Ga", 0.8333, 1.0, 0.1663], ["Ga", 0.6667, 0.1667, 0.1663], ["Ga", 0.8333, 0.5, 0.1663], ["Ga", 0.0, 0.8333, 0.1663], ["Ga", 1.0, 0.3333, 0.1663], ["N", 0.0, 0.5, 0.1799], ["N", 0.1667, 0.8333, 0.1799], ["N", 0.0, 0.0, 0.1799], ["N", 0.1667, 0.3333, 0.1799], ["N", 0.3333, 0.6667, 0.1799], ["N", 0.3333, 0.1667, 0.1799], ["N", 0.5, 0.5, 0.1799], ["N", 0.6667, 0.8333, 0.1799], ["N", 0.5, 0.0, 0.1799], ["N", 0.6667, 0.3333, 0.1799], ["N", 0.8333, 0.6667, 0.1799], ["N", 0.8333, 0.1667, 0.1799], ["Ga", 0.0, 0.5, 0.2217], ["Ga", 0.1667, 0.8333, 0.2217], ["Ga", 0.0, 0.0, 0.2217], ["Ga", 0.1667, 0.3333, 0.2217], ["Ga", 0.3333, 0.6667, 0.2217], ["Ga", 0.3333, 0.1667, 0.2217], ["Ga", 0.5, 0.5, 0.2217], ["Ga", 0.6667, 0.8333, 0.2217], ["Ga", 0.5, 0.0, 0.2217], ["Ga", 0.6667, 0.3333, 0.2217], ["Ga", 0.8333, 0.6667, 0.2217], ["Ga", 0.8333, 0.1667, 0.2217], ["N", 0.1667, 0.6667, 0.2354], ["N", 0.3333, 1.0, 0.2354], ["N", 0.1667, 0.1667, 0.2354], ["N", 0.3333, 0.5, 0.2354], ["N", 0.5, 0.8333, 0.2354], ["N", 0.5, 0.3333, 0.2354], ["N", 0.6667, 0.6667, 0.2354], ["N", 0.8333, 1.0, 0.2354], ["N", 0.6667, 0.1667, 0.2354], ["N", 0.8333, 0.5, 0.2354], ["N", 0.0, 0.8333, 0.2354], ["N", 1.0, 0.3333, 0.2354], ["H", 0.3333, 1.0, 0.2571], ["H", 0.1667, 0.1667, 0.2571], ["H", 0.3333, 0.5, 0.2571], ["H", 0.5, 0.8333, 0.2571], ["H", 0.6667, 0.6667, 0.2571], ["H", 0.6667, 0.1667, 0.2571], ["H", 0.8333, 0.5, 0.2571], ["H", 0.0, 0.8333, 0.2571], ["H", 1.0, 0.3333, 0.2571], ["Dy", 0.6646, 0.6271, 0.6645], ["O", 0.538, 0.6833, 0.6926], ["O", 0.1957, 0.3112, 0.892], ["O", 0.9975, 0.2379, 0.687], ["Dy", 0.4746, 0.815, 0.6655], ["O", 0.896, 0.7781, 0.7375], ["O", 0.2705, 0.1189, 0.78], ["O", 0.1906, 0.3031, 0.9551], ["O", 0.9289, 0.1327, 0.9196], ["O", 0.524, 0.1124, 0.8297], ["Dy", 0.6712, 0.5375, 0.9346], ["Al", 0.0078, 0.6736, 0.6516], ["O", 0.2084, 0.7605, 0.8675], ["O", 0.3145, 0.6736, 0.9589], ["Dy", 0.8513, 0.3022, 0.9299], ["O", 0.0249, 0.7759, 0.9116], ["Al", 0.1435, 0.5303, 0.748], ["O", 0.0257, 0.0166, 0.6362], ["Al", 0.3472, 0.327, 0.6525], ["O", 0.1333, 0.0458, 0.9206], ["O", 0.4591, 0.9809, 0.6377], ["O", 0.7465, 0.2776, 0.7839], ["O", 0.5016, 0.9881, 0.9609], ["Al", 0.0171, 0.9459, 0.7263], ["O", 0.7425, 0.5051, 0.685], ["Al", 0.8447, 0.0253, 0.9499], ["O", 0.3956, 0.1213, 0.6886], ["O", 0.2683, 0.5895, 0.836], ["O", 0.5355, 0.3469, 0.8014], ["O", 0.9958, 0.4875, 0.9584], ["Al", 0.3689, 0.3024, 0.7876], ["O", 0.104, 0.663, 0.7404], ["Al", 0.9045, 0.8019, 0.8388], ["O", 0.061, 0.7316, 0.687], ["Dy", 0.5318, 0.3105, 0.8509], ["Dy", 0.8826, 0.5773, 0.7202], ["O", 0.1846, 0.953, 0.722], ["O", 0.3902, 0.3903, 0.7549], ["O", 0.523, 0.8044, 0.8097], ["Al", 0.637, 0.3413, 0.7719], ["O", 0.8569, 0.6736, 0.6379], ["O", 0.4963, 0.4763, 0.638], ["O", 0.2251, 0.517, 0.7167], ["Al", 0.0181, 0.8638, 0.9434], ["O", 0.934, 0.652, 0.8423], ["O", 0.2032, 0.3349, 0.6374], ["Dy", 0.5345, 0.0261, 0.874], ["O", 0.9955, 0.242, 0.822], ["O", 0.9031, 0.8631, 0.8044], ["O", 0.9829, 0.9647, 0.6909], ["Al", 0.4969, 0.1364, 0.6569], ["O", 0.2577, 0.286, 0.8152], ["Al", 0.6182, 0.6187, 0.8756], ["O", 0.3635, 0.1876, 0.9643], ["O", 0.613, 0.7569, 0.7591], ["Dy", 0.0513, 0.0986, 0.7936], ["O", 0.8487, 0.6983, 0.9586], ["Dy", 0.1827, 0.3655, 0.8465], ["Dy", 0.3144, 0.2019, 0.7262], ["Al", 0.1937, 0.7969, 0.7147], ["O", 0.6597, 0.1574, 0.9078], ["O", 0.9474, 0.4871, 0.8983], ["O", 0.0576, 0.0919, 0.7474], ["O", 0.5025, 0.4958, 0.9651], ["Dy", 0.1243, 0.6544, 0.9293], ["O", 0.7132, 0.5341, 0.884], ["Al", 0.3282, 0.6942, 0.8046], ["O", 0.9998, 0.5138, 0.6407], ["O", 0.3654, 0.8464, 0.7036], ["O", 0.5099, 0.2098, 0.7489], ["O", 0.622, 0.2886, 0.637], ["Al", 0.938, 0.2826, 0.7168], ["O", 0.7708, 0.1548, 0.7297], ["Al", 0.3654, 0.3367, 0.952], ["Dy", 0.3982, 0.0272, 0.792], ["Dy", 0.2032, 0.9528, 0.8893], ["O", 0.4936, 0.8002, 0.8683], ["O", 0.5623, 0.6426, 0.9089], ["O", 0.147, 0.8245, 0.6361], ["Dy", 0.4838, 0.8055, 0.9333], ["O", 0.671, 0.3404, 0.9551], ["O", 0.9375, 0.4267, 0.7019], ["Al", 0.6148, 0.8979, 0.777], ["O", 0.6833, 0.8703, 0.958], ["Al", 0.3135, 0.6836, 0.8692], ["O", 0.374, 0.9078, 0.9098], ["O", 0.739, 0.5082, 0.7581], ["Al", 0.6237, 0.8463, 0.8424], ["O", 0.6332, 0.1263, 0.6787], ["O", 0.1429, 0.8306, 0.9609], ["O", 0.3186, 0.3391, 0.6888], ["Al", 0.1092, 0.1923, 0.921], ["O", 0.7838, 0.0489, 0.7843], ["Dy", 0.8013, 0.3332, 0.6637], ["O", 0.3178, 0.644, 0.6418], ["O", 0.7526, 0.3588, 0.8514], ["Al", 0.8551, 0.5141, 0.8711], ["Al", 0.3719, 0.4689, 0.8987], ["O", 0.8325, 0.1624, 0.9654], ["O", 0.2928, 0.5845, 0.8996], ["Al", 0.8274, 0.2028, 0.7647], ["Dy", 0.4331, 0.5865, 0.733], ["O", 0.7142, 0.0211, 0.8496], ["Dy", 0.1641, 0.9838, 0.6664], ["O", 0.6772, 0.8424, 0.642], ["O", 0.3386, 0.1695, 0.6384], ["O", 0.4331, 0.3682, 0.9178], ["Dy", 0.1662, 0.4475, 0.6722], ["O", 0.089, 0.9108, 0.8462], ["O", 0.8516, 0.1962, 0.6365], ["O", 0.4159, 0.1412, 0.8807], ["O", 0.9999, 0.3471, 0.753], ["O", 0.2465, 0.8028, 0.809], ["Dy", 0.7681, 0.7076, 0.7727], ["Dy", 0.5324, 0.063, 0.7199], ["Dy", 0.8817, 0.0433, 0.6615], ["O", 0.9674, 0.978, 0.9629], ["O", 0.5042, 0.9537, 0.7635], ["O", 0.7255, 0.758, 0.8507], ["Dy", 0.7838, 0.2088, 0.8266], ["Al", 0.1243, 0.77, 0.8372], ["O", 0.2853, 0.6009, 0.7726], ["Dy", 0.4804, 0.1306, 0.9337], ["O", 0.4538, 0.481, 0.863]]}, "definitions": "The barrier for holes is the channel's valence edge less the insulator's, and that for electrons is the insulator's conduction edge less the channel's. By our own rule, the glass's valence edge passes over one filled level for every 20 anions, which in oxides usually puts it 0.2 to 0.7 eV under the highest, and with nitrogen can put it further. Its conduction edge passes over up to as many empty levels that are spread over fewer than ten atoms.", "run_times": ["r²SCAN and HSE06 on the channel's crystal in our DFT code (4 atoms): 11 s on 16 vCPUs (Intel Xeon).", "melt, quench and vibrations of the glass with PET-MAD, 6 runs (110 atoms): 908 to 1,233 s each on 4 vCPUs (Intel Xeon).", "r²SCAN relaxation of the glass in our DFT code, 6 runs (110 atoms): 151 to 735 s each on 16 vCPUs (AMD EPYC, Intel Xeon).", "levels of the glass in our DFT code, once with HSE06 and twice with dielectric-dependent PBE0, 6 runs (110 atoms): 207 to 403 s each on 16 vCPUs (AMD EPYC, Intel Xeon).", "melt and quench of the insulator on the channel with PET-MAD, 10 runs (292 atoms): 682 to 1,848 s each on 16 vCPUs (AMD EPYC, Intel Xeon).", "r²SCAN relaxation of the stack in our DFT code, 10 runs (382 atoms): 296 to 833 s each on 16 vCPUs (AMD EPYC, Intel Xeon)."]}